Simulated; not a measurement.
{"formula": "Ba3PaV2O9", "space_group": "Cm", "property": "refractive index and optical absorption", "method": {"name": "r²SCAN+U by independent particles, moved to HSE06's gap, without excitons, local fields, phonons or spin–orbit coupling", "program": "dft", "known_error": "We have no test on magnets, and in our tests on 54 other crystals with direct gaps over 1.2 eV, it missed the refractive index measured below the gap by 3% on average."}, "notes": ["HSE06 can hold up moments and open a false gap in a compound that is really a metal, as many with one d electron or a mixed valence are.", "The onsets share the error of HSE06's gap. In our tests on seven magnetic oxides of Ti or V, HSE06's gap was 0.9 to 2.2 eV wider than the measured one.", "Coordinates of k are in the reciprocal axes of the conventional cell.", "The remaining notes are on the crystal's structure and ground state.", "Few compounds of Pa have been made, so a missing competing phase is likelier than usual.", "In our tests on oxides, the gap in r²SCAN with a U missed measured ones by 0.5 eV on average, and was about as often too wide as too narrow.", "r²SCAN+U can choose the wrong magnetic order, or give one to a crystal that really has none.", "With a U, an order of the d orbitals can distort a crystal far more than it really does."], "caution": "Some of these results are doubtful; see the notes after them.", "structure": {"cell": {"a": 10.07, "b": 5.803, "c": 7.18, "beta": 90.04}, "sites": [["Ba", "2a", 0, 0, 0], ["Ba", "2a", 0.3312, 0, 0.3185], ["Ba", "2a", 0.6643, 0, 0.637], ["Pa", "2a", 0.3327, 0, 0.8185], ["V", "2a", 0.0005, 0, 0.4696], ["V", "2a", 0.6668, 0, 0.171], ["O", "2a", 0.1617, 0, 0.6417], ["O", "2a", 0.5099, 0, 0.9958], ["O", "2a", 0.8193, 0, 0.3063], ["O", "4b", 0.0787, 0.2521, 0.3164], ["O", "4b", 0.2445, 0.2586, 0.9964], ["O", "4b", 0.4179, 0.2617, 0.6391]], "relaxed_in": "r²SCAN+U (U = 1 eV on V)", "starting_structure": "a calculated one from the Alexandria database"}, "values": {"refractive_index_at_long_wavelengths": 2.33, "electronic_permittivity": 5.43, "refractive_index_at_589_nm": 3.53, "refractive_index_at_589_nm_by_polarisation": {"along c": 2.97, "along b": 3.47, "along a": 4.05}, "birefringence_at_long_wavelengths": 0.079, "birefringence_at_589_nm": 1.088, "abbe_number": null, "onset_of_direct_absorption_at_1_per_μm_eV": 2.1, "onset_above_band_gap_eV": 0.08, "onset_of_direct_absorption_at_10_per_μm_eV": 2.13, "direct_absorption_at_589_nm_per_μm": 3.1, "efficiency_of_an_ideal_solar_cell_0.5_μm_thick_by_direct_absorption_percent": 19.1}, "ground_state": {"method": "r²SCAN+U", "program": "dft", "energy_above_hull_meV_per_atom": 20, "magnetic_order": "ferromagnetic"}, "notes_on_the_results": {"notes": ["Every transition is moved up by 1.16 eV, which makes the least direct gap 2.10 eV, as in HSE06. The band gap in HSE06 is 2.03 eV, and without phonons nothing is absorbed between the two.", "The transition across r²SCAN+U's least direct gap, at the zone-boundary point k = (0.5, 0.5, 0), is weak: its Kane energy 2|p|²/m is 0.02 eV, as a mean over polarisations. No transition at that point up to 3.0 eV higher has a mean Kane energy of 1 eV. But absorption is strong just above that gap, so the transition across the least direct gap doesn't describe the edge.", "Up to 9 eV, the mean ε₂, smoothed by 0.1 eV, has peaks of 5.5 at 2.2 eV, 1.4 at 3.1 eV and 5.1 at 6.0 eV.", "Light of 589 nm lies above the direct gap, so the index there is the real part of a complex one, which we haven't tested and which can change fast with the wavelength. The mean index doesn't rise from 656 nm to 486, where it is 2.70 and 2.13, so it has no Abbe number.", "Sunlight (AM1.5G) offers 14.0 mA/cm² above the band gap of 2.03 eV, of which a film 500 nm thick on a mirror, with no reflection at its front, absorbs 12.1 by direct transitions. With only the radiative loss of a perfect absorber with that gap, a film's efficiency would be 19.1%. That is as uncertain as the absorption near the edge.", "The shift exceeds the gap that it corrects, so the strength of the absorption near the edge is uncertain. Where that absorption is strong, the index is uncertain too, even at long wavelengths. In a magnet one shift for all transitions is crude, and those within an ion's own shell, which colour many such crystals, are missing. If p, d or f levels of Pa form a band edge, spin–orbit coupling mixes them, which can brighten a weak or forbidden transition, though not one that parity forbids. r²SCAN+U misplaces the f levels of Pa, so the transitions from or to them are unreliable.", "The remaining notes are on the crystal's structure and ground state.", "The crystal's relaxation began in space group P-3m1 with 15 atoms in the primitive cell, and didn't keep that symmetry.", "The lowest calculated mixture of competing phases rests on the fitted energy of V, with which that metal's compounds are usually off by 0.1 eV for each of its atoms, and seldom by over 0.3. Alloys and other metal-rich compounds of V are left out in r²SCAN+U, and one of them might lower the mixture."]}, "run_times": {"this_property": ["HSE06 single point with band energies (15 atoms, 48 k-points, bands at 7 k-points, spin-polarised): 6.7 min on 16 vCPUs (Intel Xeon).", "r²SCAN+U single point with independent-particle optics, 2 runs (15 atoms, 210 k-points, spin-polarised): 2.1 min (1 k-point for the optics, 57 empty bands) and 43 min (83 empty bands, k·p interpolation between the k-points) on 16 vCPUs (Intel Xeon).", "Together these used 14 vCPU-hours."]}}